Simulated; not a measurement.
{"formula": "K2Sn(SO4)2", "space_group": "R-3m", "property": "relaxed structure and formation energy", "method": {"name": "r²SCAN", "program": "dft", "known_error": "On oxides and halides in our tests, it missed measured formation enthalpies by 0.07 eV per atom and volumes by 1% on average. Its competing phases and elements may have used any of our builds. Put on one zero, their energies agreed within 0.13 meV per atom in nine of ten, but about one magnetic run in fifty ended in another state."}, "notes": ["A learned potential took the relaxation's first steps, and DFT finished it. No distortion of lower symmetry was looked for, except any that an order of spins or orbitals brings, so the crystal may be unstable against one.", "The values with spin–orbit coupling rest on a further run, with no atom moved. All the others leave it out.", "The hull is built from a list of measured and predicted phases of these elements, in the same method. Most of those were relaxed by a learned potential and then loosely by DFT, which in a few left the potential's cell as it was.", "A label such as O1 counts that element's sites, in the structure's order.", "Our list of phases has no other structure of this formula, so none was compared.", "The gap in r²SCAN is typically 20 to 30% too narrow, by our tests."], "structure": {"cell": {"a": 5.473, "c": 20.696}, "sites": [["K", "6c", 0, 0, 0.2014], ["Sn", "3a", 0, 0, 0], ["S", "6c", 0, 0, 0.4007], ["O", "6c", 0, 0, 0.3297], ["O", "18h", 0.1478, 0.8522, 0.5747]], "relaxed_in": "r²SCAN", "before_relaxation": {"source": "a calculated one, made by putting other elements into a structure from the Materials Project or the Crystallography Open Database and relaxing it with the learned potential PET-OMat", "space_group": "R-3m", "cell": {"a": 5.565, "c": 21.142}, "sites": [["K", "6c", 0, 0, 0.2035], ["Sn", "3a", 0, 0, 0], ["S", "6c", 0, 0, 0.3993], ["O", "6c", 0, 0, 0.3293], ["O", "18h", 0.1467, 0.8533, 0.5764]]}}, "values": {"formation_energy_eV_per_atom": -1.781, "energy_above_hull_meV_per_atom": 38, "cohesive_energy_eV_per_atom": 4.36, "band_gap_eV": 4.41, "gap_is_direct": false, "least_direct_gap_eV": 4.61, "density_g_per_cm3": 3.61, "volume_Å3_per_atom": 13.77, "magnetic_order": "none", "formation_energy_with_spin_orbit_eV_per_atom": -1.777, "band_gap_with_spin_orbit_eV": 4.34, "least_direct_gap_with_spin_orbit_eV": 4.54, "dimensions_of_bonding": 3, "is_polar": false, "nearest_neighbours_Å": {"S–O": 1.47, "Sn–O": 2.59, "K–O": 2.66}, "neighbours": {"K": "10 O (1 at 2.66, 6 at 2.86 and 3 at 2.87 Å)", "Sn": "6 O at 2.59 Å", "S": "4 O (1 at 1.47 and 3 at 1.49 Å)", "O1": "1 S at 1.47 Å and 1 K at 2.66 Å", "O2": "1 S at 1.49 Å, 1 Sn at 2.59 Å and 3 K (2 at 2.86 and 1 at 2.87 Å)"}, "shortest_distances_of_other_pairs_Å": {"K–K": 3.47}, "lowest_mixture_of_other_formulas": [{"formula": "K2S2O7", "space_group": "C2/c", "share_of_atoms": 0.564, "formation_energy_eV_per_atom": -1.808, "structure_is_from": "the Materials Project"}, {"formula": "SnO2", "space_group": "P4_2/mnm", "share_of_atoms": 0.231, "formation_energy_eV_per_atom": -1.869, "structure_is_from": "the Materials Project"}, {"formula": "K2SO4", "space_group": "Pnma", "share_of_atoms": 0.179, "formation_energy_eV_per_atom": -2.047, "structure_is_from": "the Materials Project"}, {"formula": "S", "share_of_atoms": 0.026}], "energy_above_that_mixture_meV_per_atom": 38}, "notes_on_the_results": {"notes": ["Through its 6 O, Sn shares corners with 6 S. Through its 4 O, S shares corners with 3 Sn. That count leaves out K.", "The formation energy is relative to bcc K, grey Sn, orthorhombic S₈ and O₂ molecules.", "No moments survive from a start with parallel spins.", "The band gap is indirect, from a point near k = (0.34, 0.34, 0) to the zone-boundary point k = (0.5, 0, 0.5). The least direct gap lies at the zone-boundary point k = (0.5, 0, 0.5). Here k is in the reciprocal axes of the conventional cell."]}, "run_times": {"relaxation_and_ground_state": ["The learned potential PET-MAD, first guess at the structure, which DFT may not use (13 atoms): 11 s on 4 vCPUs (Intel Xeon).", "r²SCAN single point, 2 runs (13 atoms): 4 s (49 k-points) and 9 s (108 k-points, spin-polarised) on 4 vCPUs.", "r²SCAN relaxation (13 atoms, 108 k-points, 7 steps): 9 s on 4 vCPUs (AMD EPYC 9R45).", "r²SCAN relaxation (13 atoms, 245 k-points, 2 steps): 5 s on 16 vCPUs (AMD EPYC).", "r²SCAN single point with band energies, 2 runs (13 atoms, 108 k-points): 5 s (bands at 25 k-points) and 9 s (bands at 52 k-points) on 4 vCPUs (AMD EPYC).", "r²SCAN+SOC single point with band energies (13 atoms, 49 k-points, bands at 10 k-points): 9 s on 4 vCPUs (Intel Xeon 6975P-C).", "Together these used 5.1 vCPU-minutes."]}}